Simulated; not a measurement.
{"subject": "A step of wet etching: the Si–O bond of Si(CH₃)₃–OSiH₃, attacked in water by water, helped by H₂PO₄⁻, with 3 further water molecules", "context": "The cluster is a free molecule that stands for one site of a low-k organosilicate, with no lattice to hold it. The etchant is met in phosphate buffers. Clusters and etchants are crossed systematically, so this needn't be a workable etch, and one step's rate isn't a film's etch rate.", "cluster_smiles": "C[Si:1](C)(C)[O:2][SiH3]", "etchant_smiles": "[OH2:3].[O-]P(O)(O)=O", "numbered_atoms": "1 is the centre, 2 leaves it, and 3 or an atom like it attacks. Protons on N, O, S and halogens are free to move, so the names are of the starting forms.", "total_charge": -1, "method": {"search": "A learned potential (OrbMol-v2), with a correction for the solvent that we fitted to DFT, searched at random for the complexes, intermediates and saddles, with protons passing directly or by way of the other molecules. It kept only paths on which the named etchant breaks the named bond, though a water may bind the centre too, and which leave the cluster's other bonds whole. So an attack by another of the molecules, on another bond or on a capping group may be faster. Most of that search ran on a quicker network that we taught to copy the potential, which then refined the lowest. All structures are closed shells, so no path by way of radicals, or of the solid's own electrons and holes, was searched.", "structures_and_vibrations": "B3LYP-D4 in PySCF, in a C-PCM continuum of water with SMD's radii (but at least 2 Å for metals), then converged the lowest candidates, followed each saddle downhill to both its ends by relaxations in short steps, and gave the vibrations, by differences of its forces. Its basis is def2-SVP on H to F, and def2-TZVP on heavier atoms without the main groups' f functions, with diffuse functions on N, chalcogens and halogens. Every structure, vibration and energy here is from DFT or beyond. ", "energies": "Final energies are single points by PySCF, in the def2-TZVPD basis with density fitting, in SMD's continuum of water at 25 °C, with SMD18's radii for Br and I and at least 2 Å for each metal. Elements past Kr have def2's scalar-relativistic core potentials, and there is no other relativity, no spin–orbit coupling and no counterpoise correction. The second continuum is C-PCM, with 1.2 times the van der Waals radii (1.32 Å for H, and at least 2.4 Å for metals) and no surface tensions. The values in a vacuum are on the same structures. There most ions with two or more negative charges don't bind their last electrons, which only the basis holds in. CCSD(T) is a composite estimate of its basis limit in a vacuum, with ωB97M-V's solvation energy added: Hartree–Fock in quadruple zeta, MP2's correlation extrapolated from triple and quadruple zeta (both by PySCF), and Psi4's DLPNO-CCSD(T) less its local MP2 in triple zeta, with its normal cut-offs, but for a tight one on pairs and looser ones on triples. The bases are jun-cc-pV(n+d)Z for H, B to F and Al to Cl, cc-pwCVnZ for the d block, and aug-cc-pwCVnZ less its highest diffuse shell for the heavier p block, with core potentials from Cu on. The d block's outer cores and the heavier p block's d shells are correlated, and other cores are frozen. On 14 small reactions of ours, the local approximation was 0.014 eV (0.6% of their mean size) from canonical CCSD(T) on average, and at most 0.04 eV (3%), and bound every complex a little too weakly.", "charges_and_bond_orders": "Charges, Wiberg's bond orders (both in intrinsic atomic orbitals) and frontier levels are ωB97M-V's in SMD. Atoms are numbered by their lines in that point's own structure, and angles are in degrees.", "free_energies": "A free energy adds to each method's energy the zero-point and thermal terms of a rigid rotor and harmonic oscillator, with Grimme's free-rotor entropy for soft modes, at 1 mol/L. Each state is the lowest arrangement that was found for it, with no symmetry number or entropy of conformers, so values are for one bond. Changes of conformer and of hydrogen bonds, the moves of protons away from an intermediate's centre or within the reactants' and products' complexes, and a metal's uptake of water are all taken to be fast.", "barriers_and_rates": "The barrier is the largest rise in free energy along the path, from the separate reactants, their complex, or any intermediate that is reached before that rise's top. B3LYP-D4, with estimated thermal terms, judges which minima off the path are so reached. But where such a minimum seemed deep enough to raise the barrier, and its way in lay within about 30 kJ/mol of that top, ωB97M-V at 25 °C settles it for all methods. Every method's barrier is along the path that is lowest by ωB97M-V, which needn't be its own lowest. Rates are Eyring's, with no tunnelling or recrossing. The continuum is that of pure water at 25 °C at every temperature, which is a rough stand-in for a hot or concentrated bath, and its own entropy is counted in the energy. Bringing molecules together costs a gas's entropy here, so a barrier from the separate reactants probably grows too fast with temperature, by roughly 15 kJ/mol in 100 K, and these rates give no reliable activation energy."}, "known_errors": "These calculations missed their check against measurements, in every method. On 31 measured rates of molecules in water, ωB97M-V's barriers are 13 kJ/mol (17%) off on average, which is over a hundredfold in rate. It orders 49 of 53 clearly different pairs of molecules' rates rightly, but its differences are about as far off as the measured ones are large. Against 19 etch rates of Si, Ge and their compounds, each taken as one site's barrier, it's 27 kJ/mol (30%) off, and orders only 16 of 21 clear pairs rightly, so it doesn't predict selectivities. Its 22 activation energies are 30 kJ/mol (51%) too low on average. No molecule tested an oxidation, fluoride's attack on Si, or any bond of Si or Ge but Si–O, and nothing tested HfO₂, ZrO₂, a low-k film or any III–V compound but AlN. For Si–O bonds, ωB97M-V's barriers are 13 kJ/mol (19%) too high on average for four methylsiloxanes with H₃O⁺ and OH⁻, but 30 (30%) too low against six etch rates of silica. Water's own path also runs in such a bath, so a barrier above water's doesn't mean that this etchant slows the step. In our own tests, three new searches in place of the one, with an earlier and less thorough way of following them up, moved 102 barriers by 4 kJ/mol (6%) on average, 13 of them by over 10, and by at most 26. Converging and vibrating the structures again in a triple-zeta basis on every atom moved 21 smaller cases' barriers by 1.2 kJ/mol (1.4%) on average, and by at most 4. The forces leave out the grid's response. Adding it, on a finer grid, moved 34 structures' free energies by 0.3 kJ/mol on average (0.4% of a typical barrier), and by at most 3.", "separate_reactants": {"about": "The zero of every level is the cluster alone at 1 mol/L, and the etchant together with its waters at 1 mol/L, each in the continuum.", "cluster": {"centre": "Si2", "centre's_charge": 1.59, "centre's_neighbours": [{"atoms": "Si2–O5", "group": "O(Si), which leaves", "length_ang": 1.673, "bond_order": 0.7, "charge": -1.01, "hydrogen_bonds_accepted": 0}, {"atoms": "Si2–C1", "group": "CH₃", "length_ang": 1.865, "bond_order": 0.82, "charge": -0.92, "angle_from_the_leaving_atom": 108}, {"atoms": "Si2–C3", "group": "CH₃", "length_ang": 1.862, "bond_order": 0.84, "charge": -0.91, "angle_from_the_leaving_atom": 107}, {"atoms": "Si2–C4", "group": "CH₃", "length_ang": 1.865, "bond_order": 0.82, "charge": -0.92, "angle_from_the_leaving_atom": 108}], "highest_filled_eV": -10.222, "lowest_empty_eV": 1.002}, "etchant_with_its_waters": {"molecules": "H₂PO₄⁻ + 4 H₂O", "highest_filled_eV": -10.223}}, "mechanism": "direct: no adduct of the new group was found to lie on the path", "lowest_path_found": [{"point": "the reactants' complex", "molecules": "Si₂C₃H₁₂O + H₂PO₄⁻ + 4 H₂O", "free_energy_at_25_C_kJ_per_mol": {"ωB97M-V": 18.8, "PBE0-D3(BJ)": 16.2, "r²SCAN-D4": 19.1, "LC-ωPBE-D3(BJ)": 14.7, "ωB97M-V in C-PCM": 27.3}, "energy_without_thermal_terms_by_ωB97M-V_kJ_per_mol": -30.4, "centre": "Si2", "centre's_charge": 1.57, "centre's_neighbours": [{"atoms": "Si2–O5", "group": "O(Si), which leaves", "length_ang": 1.694, "bond_order": 0.67, "charge": -0.98, "hydrogen_bonds_accepted": 1}, {"atoms": "Si2–C1", "group": "CH₃", "length_ang": 1.861, "bond_order": 0.83, "charge": -0.91, "angle_from_the_leaving_atom": 108}, {"atoms": "Si2–C3", "group": "CH₃", "length_ang": 1.863, "bond_order": 0.84, "charge": -0.91, "angle_from_the_leaving_atom": 108}, {"atoms": "Si2–C4", "group": "CH₃", "length_ang": 1.859, "bond_order": 0.85, "charge": -0.9, "angle_from_the_leaving_atom": 106}]}, {"point": "saddle 1", "what": "Between the two ends of its descents, Si2–O14 forms, Si2–O5 breaks, H28 moves from O7 to O12, H31 moves from O11 to O5, H32 moves from O13 to O7 and H34 moves from O14 to O13.", "unstable_mode_per_cm": "99i", "that_mode_mostly_changes": ["Si2–O5"], "free_energy_at_25_C_kJ_per_mol": {"ωB97M-V": 128.6, "PBE0-D3(BJ)": 131.1, "r²SCAN-D4": 130.9, "LC-ωPBE-D3(BJ)": 126.7, "ωB97M-V in C-PCM": 151.2}, "energy_without_thermal_terms_by_ωB97M-V_kJ_per_mol": 83.3, "centre": "Si2", "centre's_charge": 1.5, "centre's_neighbours": [{"atoms": "Si2–O5", "group": "OH(Si), which leaves", "length_ang": 2.236, "bond_order": 0.23, "charge": -0.9, "hydrogen_bonds_accepted": 0}, {"atoms": "Si2–C1", "group": "CH₃", "length_ang": 1.868, "bond_order": 0.87, "charge": -0.88, "angle_from_the_leaving_atom": 88}, {"atoms": "Si2–C3", "group": "CH₃", "length_ang": 1.868, "bond_order": 0.86, "charge": -0.88, "angle_from_the_leaving_atom": 88}, {"atoms": "Si2–C4", "group": "CH₃", "length_ang": 1.87, "bond_order": 0.86, "charge": -0.88, "angle_from_the_leaving_atom": 86}, {"atoms": "Si2–O14", "group": "OH₂", "length_ang": 1.898, "bond_order": 0.43, "charge": -0.71, "hydrogen_bonds_accepted": 0, "angle_from_the_leaving_atom": 179}], "other_changing_bonds": [{"atoms": "O5–H31", "length_ang": 1.066, "bond_order": 0.58}, {"atoms": "O11–H31", "length_ang": 1.411, "bond_order": 0.26}]}, {"point": "the products' complex", "molecules": "SiC₃H₁₀O + H₂PO₄⁻ + SiH₄O + 3 H₂O", "free_energy_at_25_C_kJ_per_mol": {"ωB97M-V": 32.1, "PBE0-D3(BJ)": 24.5, "r²SCAN-D4": 25.1, "LC-ωPBE-D3(BJ)": 28.7, "ωB97M-V in C-PCM": 34.6}, "energy_without_thermal_terms_by_ωB97M-V_kJ_per_mol": -20.6, "centre": "Si2", "centre's_charge": 1.58, "centre's_neighbours": [{"atoms": "Si2–O5", "group": "OH(Si), which leaves", "length_ang": 3.708, "bond_order": 0, "charge": -0.88, "hydrogen_bonds_accepted": 2}, {"atoms": "Si2–C1", "group": "CH₃", "length_ang": 1.865, "bond_order": 0.84, "charge": -0.91}, {"atoms": "Si2–C3", "group": "CH₃", "length_ang": 1.867, "bond_order": 0.82, "charge": -0.92}, {"atoms": "Si2–C4", "group": "CH₃", "length_ang": 1.864, "bond_order": 0.84, "charge": -0.91}, {"atoms": "Si2–O7", "group": "OH", "length_ang": 1.682, "bond_order": 0.71, "charge": -0.88, "hydrogen_bonds_accepted": 1}]}], "barrier": {"at_25_C_kJ_per_mol": {"ωB97M-V": 128.6, "PBE0-D3(BJ)": 131.1, "r²SCAN-D4": 130.9, "LC-ωPBE-D3(BJ)": 126.7, "ωB97M-V in C-PCM": 151.2}, "range_over_the_methods_kJ_per_mol": 24.5, "that_range_as_percent_of_ωB97M-V's_barrier": 19, "by_ωB97M-V_it_runs": "from the separate reactants to saddle 1", "its_parts_by_ωB97M-V_kJ_per_mol": {"energy_in_a_vacuum": 211.7, "the_continuum": -128.4, "zero_point_energy": -2.5, "thermal_enthalpy": 4.1, "minus_T_times_entropy": 43.8}, "the_same_rise_by_the_structures'_B3LYP-D4_kJ_per_mol": 130.5}, "rates": [{"celsius": 25, "barrier_by_ωB97M-V_kJ_per_mol": 128.6, "log10_of_the_rate_per_second_with_1_mol_per_L_of_etchant": {"ωB97M-V": -9.7, "PBE0-D3(BJ)": -10.2, "r²SCAN-D4": -10.1, "LC-ωPBE-D3(BJ)": -9.4, "ωB97M-V in C-PCM": -13.7}, "log10_of_the_dilute_rate_constant_from_the_separate_reactants_by_ωB97M-V_L_per_mol_s": -9.7}, {"celsius": 80, "barrier_by_ωB97M-V_kJ_per_mol": 137.9, "log10_of_the_rate_per_second_with_1_mol_per_L_of_etchant": {"ωB97M-V": -7.5, "PBE0-D3(BJ)": -7.9, "r²SCAN-D4": -7.9, "LC-ωPBE-D3(BJ)": -7.3, "ωB97M-V in C-PCM": -10.9}}, {"celsius": 160, "barrier_by_ωB97M-V_kJ_per_mol": 151.6, "log10_of_the_rate_per_second_with_1_mol_per_L_of_etchant": {"ωB97M-V": -5.3, "PBE0-D3(BJ)": -5.6, "r²SCAN-D4": -5.6, "LC-ωPBE-D3(BJ)": -5.1, "ωB97M-V in C-PCM": -8.0}}], "net_reaction": {"about": "That bond's reaction with the neutral reagent, between separate molecules in the continuum with no explicit water, each at 1 mol/L but for water, which is pure. Against eight measured equilibria, ωB97M-V's net reactions are 28 kJ/mol (109%) too favourable for the four in which HF replaces a borate's OH, and 6 (47%) off on average for the rest.", "smiles": "C[Si](C)(C)O[SiH3] + O >> C[Si](C)(C)O + O[SiH3]", "free_energy_at_25_C_kJ_per_mol": {"ωB97M-V": 7.7, "PBE0-D3(BJ)": 8.8, "r²SCAN-D4": 7.4, "LC-ωPBE-D3(BJ)": 10.3, "CCSD(T)": 9.7, "ωB97M-V in C-PCM": 8.1}, "energy_without_thermal_terms_by_ωB97M-V_kJ_per_mol": 21.9}, "starts_in_the_search": 9024, "series": ["Si–OSiH₃, with OH or CH₃ on the centre, in which what changes is the number of CH₃ groups on the centre", "Si–OSiH₃, with F or CH₃ on the centre, in which what changes is the number of CH₃ groups on the centre", "Si–OSiH₃, with OSiH₃ or CH₃ on the centre, in which what changes is the number of CH₃ groups on the centre", "Si(CH₃)₂R–OSiH₃, in which what changes is the group R on the centre", "Si(CH₃)₃–OSiH₃ with each etchant"], "structures_ang": {"the separate cluster": ["C 0.764 1.252 1.228", "Si 0.421 -0.185 0.090", "C 1.201 -1.754 0.718", "C 0.972 0.202 -1.650", "O -1.230 -0.450 0.065", "Si -2.669 0.259 -0.264", "H 1.847 1.455 1.278", "H 0.409 1.042 2.251", "H 0.264 2.168 0.873", "H 2.298 -1.651 0.758", "H 0.963 -2.605 0.058", "H 0.844 -1.995 1.733", "H 0.472 1.108 -2.032", "H 0.740 -0.631 -2.334", "H 2.061 0.376 -1.682", "H -2.909 1.408 0.646", "H -3.740 -0.747 -0.069", "H -2.708 0.747 -1.667"], "the reactants' complex": ["C -0.669 -0.398 -2.354", "Si 0.852 -1.049 -1.502", "C 1.504 -2.564 -2.369", "C 2.162 0.257 -1.325", "O 0.415 -1.507 0.069", "Si -0.262 -2.845 0.774", "O -2.597 -0.782 3.006", "O 0.902 2.729 2.590", "P 0.101 1.533 2.173", "O 1.130 0.326 1.930", "O -0.788 1.663 0.956", "O -0.769 1.095 3.437", "O 1.945 4.165 0.456", "O -2.872 0.056 0.452", "O -0.146 3.169 -1.190", "H -0.438 -0.141 -3.401", "H -1.473 -1.153 -2.359", "H -1.048 0.508 -1.855", "H 0.733 -3.347 -2.451", "H 2.371 -2.988 -1.837", "H 1.825 -2.301 -3.391", "H 1.783 1.134 -0.778", "H 3.042 -0.132 -0.788", "H 2.490 0.593 -2.323", "H 0.515 -4.057 0.417", "H -0.225 -2.638 2.237", "H -1.662 -3.015 0.317", "H -2.807 -0.584 2.056", "H 1.292 3.902 -0.227", "H 0.838 -0.331 1.248", "H -2.641 -0.555 -0.263", "H 1.631 3.678 1.253", "H -1.450 0.373 3.275", "H -2.075 0.640 0.568", "H -3.409 -0.580 3.496", "H 0.190 2.565 -1.868", "H -0.388 2.581 -0.428"], "saddle 1": ["C 0.894 1.320 -0.452", "Si 0.096 -0.287 -0.971", "C -1.167 -1.157 0.096", "C 0.760 -1.214 -2.453", "O 1.678 -1.351 0.199", "Si 3.260 -1.608 -0.214", "O -1.563 2.665 1.892", "O 1.893 1.277 3.081", "P 0.883 0.178 3.336", "O 0.925 -0.184 4.945", "O 1.242 -1.142 2.628", "O -0.571 0.578 3.130", "O -2.676 2.254 -0.527", "O -1.219 0.652 -1.965", "O -2.867 -0.896 -3.342", "H 1.738 1.193 0.235", "H 1.251 1.843 -1.354", "H 0.151 1.971 0.032", "H -0.735 -1.846 0.831", "H -1.783 -0.417 0.629", "H -1.839 -1.729 -0.564", "H 1.760 -0.843 -2.733", "H 0.107 -1.093 -3.329", "H 0.847 -2.289 -2.235", "H 4.053 -1.815 1.023", "H 3.371 -2.807 -1.079", "H 3.801 -0.440 -0.953", "H -1.158 1.874 2.365", "H -2.180 3.055 2.528", "H 1.811 -0.452 5.235", "H 1.481 -1.234 1.240", "H -2.269 2.402 0.373", "H -2.751 3.136 -0.923", "H -1.786 1.298 -1.423", "H -1.849 0.077 -2.496", "H -3.208 -1.591 -2.755", "H -2.378 -1.376 -4.030"], "the products' complex": ["C -2.496 2.095 0.851", "Si -0.834 1.934 0.022", "C -1.032 1.667 -1.815", "C 0.265 3.405 0.342", "O 1.944 -0.449 -0.571", "Si 3.294 0.428 -0.965", "O -0.026 0.622 0.695", "O -1.380 -1.467 1.488", "P -1.901 -2.517 0.520", "O -0.795 -3.661 0.353", "O -2.041 -1.863 -0.934", "O -3.208 -3.157 0.859", "O 0.680 -1.966 3.169", "O 1.699 -2.890 0.772", "O 0.194 -1.629 -2.336", "H -2.388 2.233 1.940", "H -3.045 2.962 0.449", "H -3.110 1.195 0.679", "H -1.666 0.793 -2.026", "H -0.053 1.506 -2.297", "H -1.499 2.551 -2.283", "H 1.262 3.251 -0.103", "H -0.165 4.318 -0.103", "H 0.396 3.579 1.423", "H 3.943 0.971 0.255", "H 4.215 -0.500 -1.659", "H 2.944 1.557 -1.863", "H -0.572 -0.175 0.974", "H 1.196 0.004 -0.053", "H 0.159 -3.354 0.459", "H -1.180 -1.736 -1.434", "H -0.124 -1.766 2.621", "H 1.008 -1.102 3.458", "H 1.522 -2.562 1.685", "H 1.873 -2.074 0.254", "H 0.045 -1.000 -3.058", "H 0.878 -1.203 -1.768"]}, "run_times": ["search by a learned potential (OrbMol-v2) plus a model of solvation (37 atoms): 1,306 s on 32 vCPUs (Intel Xeon).", "convergence of saddles, with the descents to their ends, by B3LYP-D4 in C-PCM water, in PySCF, 3 runs (37 atoms): 1,725 to 3,112 s each on 16 vCPUs (AMD EPYC, Intel Xeon).", "relaxation of the lowest candidates by B3LYP-D4 in C-PCM water, in PySCF, 2 runs (37 atoms): 735 to 848 s each on 16 vCPUs (AMD EPYC, Intel Xeon).", "vibrations by B3LYP-D4 in C-PCM water, in PySCF, 3 runs (37 atoms): 1,301 to 2,331 s each on 32 vCPUs (AMD EPYC, Intel Xeon).", "def2-TZVPD single points in PySCF, in four functionals in SMD water, and in ωB97M-V also in C-PCM and a vacuum, 5 runs (37 atoms): 981 to 1,718 s each on 8 vCPUs (AMD EPYC, Intel Xeon).", "search by a learned potential (OrbMol-v2) plus a model of solvation, 3 runs (15 to 19 atoms): 20 to 856 s each on 16 vCPUs (AMD EPYC, Intel Xeon).", "relaxation of the lowest candidates by B3LYP-D4 in C-PCM water, in PySCF, 4 runs (3 to 18 atoms): 17 to 288 s each on 4 vCPUs (AMD EPYC).", "vibrations by B3LYP-D4 in C-PCM water, in PySCF, 2 runs (18 to 19 atoms): 165 to 264 s each on 16 vCPUs (AMD EPYC).", "relaxation of the lowest candidates by B3LYP-D4 in C-PCM water, in PySCF (19 atoms): 188 s on 8 vCPUs (AMD EPYC).", "search by a learned potential (OrbMol-v2) plus a model of solvation, 2 runs (3 to 6 atoms): 10 to 18 s each on 4 vCPUs (AMD EPYC).", "vibrations by B3LYP-D4 in C-PCM water, in PySCF, 3 runs (3 to 15 atoms): 7 to 264 s each on 4 vCPUs (AMD EPYC).", "def2-TZVPD single points in PySCF, in four functionals in SMD water, and in ωB97M-V also in C-PCM and a vacuum, 5 runs (3 to 19 atoms): 18 to 377 s each on 4 vCPUs (AMD EPYC)."]}